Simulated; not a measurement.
{"pair": "Al–Ta", "atomic_numbers": [13, 73], "series": ["Short-range repulsion between Al and another atom", "Short-range repulsion between Ta and another atom"], "about": "The energy of two neutral atoms as they're pushed together, over that of the separate atoms in the same method. It sets how an ion scatters and slows in plasma etching, sputtering and implantation. Each value is that of the lowest electronic state found with the nuclei at rest. A real collision can be too fast to stay in that state, and can eject electrons, and in a solid the neighbours change the last few eV.", "method": "All-electron calculations in PySCF, spin-unrestricted, with scalar relativity (spin-free X2C), Gaussian nuclei, density fitting and no spin–orbit coupling. The basis is Dyall's uncontracted all-electron triple-zeta one, to which we added even-tempered diffuse functions, and d and f functions in its gaps. It has no counterpoise correction. Of the functionals, r²SCAN is the main one, and only ωB97M-V has a term for dispersion.", "search": "At each distance r²SCAN searched the spins and the numbers of filled σ, π, δ and φ orbitals, in the like double-zeta basis, with real orbitals and the symmetry C2v. It moved one electron at a time, tried the neighbouring distances' configurations and orbitals, and tried opposite spins on the two atoms. The other methods ranked up to twelve of its configurations within 2 eV of its lowest, in that basis. Its own lowest few and each of theirs were then run in the triple-zeta basis, where each method gives its lowest. They all start from r²SCAN's orbitals, so they can miss a state that it puts higher or lacks, as where Hartree–Fock would part the two spins further, or slide into another of the same symmetry. No solution's stability was tested, so one may be a saddle point, and too high. For each free atom, up to eight within 2 eV were run in every method. A d-block atom was also run from every high-spin filling of its s and d orbitals, and of their hybrids. Under about 100 eV, Hartree–Fock then made a like search of its own for the pair, and gives the lower of its two results. MP2 and CCSD(T) weren't run on that search's states.", "correlated_methods": "CCSD(T) is unrestricted MP2 in the triple-zeta basis, plus the difference between CCSD(T) and MP2 in the double-zeta one, without its highest empty orbitals. For the pair it's the lowest over the configurations that are lowest in r²SCAN, ωB97M-V or MP2. A run with an amplitude over 0.6 has broken down, and isn't counted, for the pair or for an atom. CCSD(T) also needs the same Hartree–Fock determinant in both bases. So under 100 eV it isn't given where a jump in the difference between their MP2 correlation energies suggests otherwise, as at about 0.2% of points. MP2 and CCSD(T) correlate the outer 36 of the 86 electrons, and are given only at distances where a gap still lies between those and the rest. In MP2 tests of four heavy pairs that freeze shallow shells, that raised the repulsion by up to 4% at 20 to 110 eV, and by up to 16% at a few eV.", "formulas": "ZBL, Kr–C and Molière aren't calculations of this pair. They're the general screened Coulomb formulas that simulators of sputtering and implantation use, with the last two on Firsov's screening length, as in SDTrimSP's manual (Mutzke et al., report IPP 2019-02).", "numerical_checks": "A sample of 89 pairs was searched again, about twice as widely. Atoms with open d shells are the hardest to search, and there is one such atom in 39 of those pairs, and two in 14. Of the sample's 1845 distances, the second search was over 0.05 eV lower at 5 (at worst by 0.08 eV, for Mg–La at 2.2 Å, or 4% of its energy of 2.11 eV), and the first at 4 (at worst by 0.12 eV, for Br–Zr at 2 Å, or 7.1% of its energy of -1.67 eV). At 24 test geometries of 12 pairs, a much finer grid, exact integrals on the same density, and dropping fewer nearly dependent functions each moved r²SCAN's repulsion by at most 0.004 eV, and at most 0.7%.", "lab_check": "This sort of pair hasn't been checked against measurements, which we have only for pairs of noble gases. Pairs of noble gases missed our check against 26 curves of 14 pairs, which were fitted to the scattering of fast beams between 1954 and 1974, and mostly come from one review (Leonas, Sov. Phys. Usp. 15, 266 (1973)). At the middles of those curves, from 0.4 to 78 eV, r²SCAN's closest approach is off by a mean 5.4% (the mark was 5%, the signed mean is +3.7% and the worst 13%), CCSD(T)'s by 5.4% and the ZBL formula's by 9.7%. In its changes between pairs, of a mean 0.61 Å, r²SCAN is off by 21% (the mark was a third), with the right sign in 219 of the 222 over 0.1 Å.", "doubts": ["All the methods lack spin–orbit coupling, which is strong in Ta. In rough tests of six pairs with W, Pt, Pb or Bi (smeared r²SCAN without spin, in the double-zeta basis), it raised the repulsion by 8 to 48% at 2 to 5 eV, and moved it by up to 5% near 35 eV, and by at most 0.6% over 200 eV. So the last few eV are probably too low, and the free atom's spin needn't be the real one's.", "Some of these results are doubtful; see the notes after them."], "free_atoms_in_r²SCAN": {"Al": {"spin": 1, "highest_filled_level_eV": -3.33}, "Ta": {"spin": 3, "highest_filled_level_eV": -4.72}}, "energies_eV": [{"distance_Å": 0.25, "r²SCAN": 8969.7, "LDA": 8956.4, "PBE0": 8967.4, "ωB97M-V": 8971.1, "Hartree–Fock": 8972.1, "MP2": 8968.2, "CCSD(T)": 8969.5, "ZBL": 9713.1, "Kr–C": 9146.7, "Molière": 9228.8}, {"distance_Å": 0.3, "r²SCAN": 5686.0, "LDA": 5675.9, "PBE0": 5684.1, "ωB97M-V": 5687.0, "Hartree–Fock": 5685.8, "MP2": 5681.4, "CCSD(T)": 5683.0, "ZBL": 6281.1, "Kr–C": 5919.6, "Molière": 6208.0}, {"distance_Å": 0.35, "r²SCAN": 3789.7, "LDA": 3780.9, "PBE0": 3788.5, "ωB97M-V": 3790.9, "Hartree–Fock": 3791.1, "MP2": 3784.9, "CCSD(T)": 3787.1, "ZBL": 4240.9, "Kr–C": 3991.5, "Molière": 4368.5}, {"distance_Å": 0.4, "r²SCAN": 2633.4, "LDA": 2625.3, "PBE0": 2632.5, "ωB97M-V": 2634.8, "Hartree–Fock": 2636.4, "MP2": 2629.1, "CCSD(T)": 2631.6, "ZBL": 2961.6, "Kr–C": 2777.5, "Molière": 3172.1}, {"distance_Å": 0.45, "r²SCAN": 1881.0, "LDA": 1873.8, "PBE0": 1880.4, "ωB97M-V": 1882.5, "Hartree–Fock": 1884.9, "ZBL": 2124.9, "Kr–C": 1982.4, "Molière": 2355.7}, {"distance_Å": 0.5, "r²SCAN": 1363.0, "LDA": 1356.8, "PBE0": 1362.6, "ωB97M-V": 1364.7, "Hartree–Fock": 1366.4, "ZBL": 1558.8, "Kr–C": 1444.9, "Molière": 1778.7}, {"distance_Å": 0.6, "r²SCAN": 742.5, "LDA": 737.5, "PBE0": 742.3, "ωB97M-V": 743.7, "Hartree–Fock": 745.4, "MP2": 739.7, "CCSD(T)": 741.6, "ZBL": 883.5, "Kr–C": 807.6, "Molière": 1050.1}, {"distance_Å": 0.7, "r²SCAN": 433.8, "LDA": 429.7, "PBE0": 433.8, "ωB97M-V": 434.8, "Hartree–Fock": 436.9, "MP2": 432.3, "CCSD(T)": 433.6, "ZBL": 527.7, "Kr–C": 475.7, "Molière": 640.2}, {"distance_Å": 0.8, "r²SCAN": 270.8, "LDA": 267.1, "PBE0": 271.0, "ωB97M-V": 271.8, "Hartree–Fock": 274.9, "MP2": 270.0, "CCSD(T)": 271.3, "ZBL": 327.6, "Kr–C": 291.3, "Molière": 399.0}, {"distance_Å": 0.9, "r²SCAN": 175.6, "LDA": 172.2, "PBE0": 175.8, "ωB97M-V": 176.5, "Hartree–Fock": 180.5, "MP2": 175.0, "CCSD(T)": 176.2, "ZBL": 209.6, "Kr–C": 183.6, "Molière": 252.8}, {"distance_Å": 1.0, "r²SCAN": 114.3, "LDA": 111.6, "PBE0": 114.7, "ωB97M-V": 115.4, "Hartree–Fock": 118.8, "MP2": 113.8, "CCSD(T)": 115.0, "ZBL": 137.5, "Kr–C": 118.3, "Molière": 162.2}, {"distance_Å": 1.1, "r²SCAN": 73.66, "LDA": 71.34, "PBE0": 74.04, "ωB97M-V": 74.62, "Hartree–Fock": 78.03, "MP2": 73.24, "CCSD(T)": 74.32, "ZBL": 92.1, "Kr–C": 77.53, "Molière": 105.1}, {"distance_Å": 1.2, "r²SCAN": 47.7, "LDA": 45.73, "PBE0": 48.04, "ωB97M-V": 48.54, "Hartree–Fock": 51.66, "MP2": 47.33, "CCSD(T)": 48.33, "ZBL": 62.87, "Kr–C": 51.45, "Molière": 68.68}, {"distance_Å": 1.3, "r²SCAN": 30.95, "LDA": 29.47, "PBE0": 31.37, "ωB97M-V": 31.79, "Hartree–Fock": 34.38, "MP2": 30.94, "CCSD(T)": 31.66, "ZBL": 43.64, "Kr–C": 34.49, "Molière": 45.2}, {"distance_Å": 1.4, "r²SCAN": 20.15, "LDA": 18.89, "PBE0": 20.57, "ωB97M-V": 20.94, "Hartree–Fock": 23.33, "MP2": 20.29, "CCSD(T)": 20.88, "ZBL": 30.77, "Kr–C": 23.31, "Molière": 29.92}, {"distance_Å": 1.5, "r²SCAN": 13.11, "LDA": 12.01, "PBE0": 13.54, "ωB97M-V": 13.91, "Hartree–Fock": 16.17, "MP2": 13.4, "CCSD(T)": 13.88, "ZBL": 22.01, "Kr–C": 15.85, "Molière": 19.91}, {"distance_Å": 1.6, "r²SCAN": 8.413, "LDA": 7.317, "PBE0": 8.834, "ωB97M-V": 9.153, "Hartree–Fock": 11.4, "MP2": 8.701, "CCSD(T)": 8.937, "ZBL": 15.95, "Kr–C": 10.84, "Molière": 13.31}, {"distance_Å": 1.8, "r²SCAN": 2.979, "LDA": 1.712, "PBE0": 3.261, "ωB97M-V": 3.41, "Hartree–Fock": 5.009, "MP2": 3.232, "CCSD(T)": 3.21, "ZBL": 8.669, "Kr–C": 5.136, "Molière": 6.011}, {"distance_Å": 2.0, "r²SCAN": 0.07, "LDA": -0.854, "PBE0": 0.391, "ωB97M-V": 0.77, "Hartree–Fock": 1.681, "MP2": 0.499, "CCSD(T)": 0.512, "ZBL": 4.902, "Kr–C": 2.466, "Molière": 2.749}, {"distance_Å": 2.2, "r²SCAN": -1.37, "LDA": -1.94, "PBE0": -1.131, "ωB97M-V": -0.812, "Hartree–Fock": 0.02, "MP2": -1.038, "CCSD(T)": -0.928, "ZBL": 2.86, "Kr–C": 1.197, "Molière": 1.27}, {"distance_Å": 2.4, "r²SCAN": -1.986, "LDA": -2.69, "PBE0": -1.873, "ωB97M-V": -1.589, "Hartree–Fock": -0.641, "MP2": -1.52, "CCSD(T)": -1.707, "ZBL": 1.71, "Kr–C": 0.586, "Molière": 0.592}], "closest_approach": {"about": "The turning point of a head-on collision with that energy in the centre-of-mass frame, by interpolating each method's energies.", "values": [{"energy_eV": 1, "distance_Å": {"r²SCAN": 1.92, "LDA": 1.842, "PBE0": 1.945, "ωB97M-V": 1.978, "Hartree–Fock": 2.064, "MP2": 1.953, "CCSD(T)": 1.953, "ZBL": 2.617, "Kr–C": 2.25, "Molière": 2.262}, "formulas'_errors_in_%_of_r²SCAN's_distance": {"ZBL": 36.3, "Kr–C": 17.2, "Molière": 17.8}, "of_the_methods_but_Hartree–Fock": {"spread_in_%_of_r²SCAN's_distance": 7.1, "against_ZBL": "all stop the atoms closer together"}}, {"energy_eV": 3, "distance_Å": {"r²SCAN": 1.799, "LDA": 1.738, "PBE0": 1.814, "ωB97M-V": 1.823, "Hartree–Fock": 1.904, "MP2": 1.813, "CCSD(T)": 1.811, "ZBL": 2.182, "Kr–C": 1.946, "Molière": 1.978}, "formulas'_errors_in_%_of_r²SCAN's_distance": {"ZBL": 21.3, "Kr–C": 8.2, "Molière": 9.9}, "of_the_methods_but_Hartree–Fock": {"spread_in_%_of_r²SCAN's_distance": 4.7, "against_ZBL": "all stop the atoms closer together"}}, {"energy_eV": 10, "distance_Å": {"r²SCAN": 1.562, "LDA": 1.538, "PBE0": 1.571, "ωB97M-V": 1.579, "Hartree–Fock": 1.635, "MP2": 1.568, "CCSD(T)": 1.575, "ZBL": 1.752, "Kr–C": 1.621, "Molière": 1.671}, "formulas'_errors_in_%_of_r²SCAN's_distance": {"ZBL": 12.2, "Kr–C": 3.8, "Molière": 7.0}, "of_the_methods_but_Hartree–Fock": {"spread_in_%_of_r²SCAN's_distance": 2.6, "against_ZBL": "all stop the atoms closer together"}}, {"energy_eV": 30, "distance_Å": {"r²SCAN": 1.307, "LDA": 1.296, "PBE0": 1.311, "ωB97M-V": 1.314, "Hartree–Fock": 1.335, "MP2": 1.307, "CCSD(T)": 1.313, "ZBL": 1.407, "Kr–C": 1.335, "Molière": 1.399}, "formulas'_errors_in_%_of_r²SCAN's_distance": {"ZBL": 7.7, "Kr–C": 2.2, "Molière": 7.0}, "of_the_methods_but_Hartree–Fock": {"spread_in_%_of_r²SCAN's_distance": 1.4, "against_ZBL": "all stop the atoms closer together"}}, {"energy_eV": 100, "distance_Å": {"r²SCAN": 1.031, "LDA": 1.025, "PBE0": 1.031, "ωB97M-V": 1.033, "Hartree–Fock": 1.041, "MP2": 1.03, "CCSD(T)": 1.032, "ZBL": 1.079, "Kr–C": 1.039, "Molière": 1.112}, "formulas'_errors_in_%_of_r²SCAN's_distance": {"ZBL": 4.7, "Kr–C": 0.9, "Molière": 7.9}, "of_the_methods_but_Hartree–Fock": {"spread_in_%_of_r²SCAN's_distance": 0.8, "against_ZBL": "all stop the atoms closer together"}}, {"energy_eV": 300, "distance_Å": {"r²SCAN": 0.777, "LDA": 0.775, "PBE0": 0.778, "ωB97M-V": 0.778, "Hartree–Fock": 0.78, "MP2": 0.777, "CCSD(T)": 0.778, "ZBL": 0.819, "Kr–C": 0.794, "Molière": 0.862}, "formulas'_errors_in_%_of_r²SCAN's_distance": {"ZBL": 5.4, "Kr–C": 2.1, "Molière": 10.9}, "of_the_methods_but_Hartree–Fock": {"spread_in_%_of_r²SCAN's_distance": 0.4, "against_ZBL": "all stop the atoms closer together"}}, {"energy_eV": 1000, "distance_Å": {"r²SCAN": 0.55, "LDA": 0.549, "PBE0": 0.55, "ωB97M-V": 0.55, "Hartree–Fock": 0.55, "ZBL": 0.577, "Kr–C": 0.562, "Molière": 0.61}, "formulas'_errors_in_%_of_r²SCAN's_distance": {"ZBL": 5.0, "Kr–C": 2.3, "Molière": 10.9}, "of_the_methods_but_Hartree–Fock": {"spread_in_%_of_r²SCAN's_distance": 0.2, "against_ZBL": "all stop the atoms closer together"}}, {"energy_eV": 3000, "distance_Å": {"r²SCAN": 0.3816, "LDA": 0.3812, "PBE0": 0.3815, "ωB97M-V": 0.3816, "Hartree–Fock": 0.3817, "MP2": 0.3816, "CCSD(T)": 0.3817, "ZBL": 0.3981, "Kr–C": 0.3891, "Molière": 0.4091}, "formulas'_errors_in_%_of_r²SCAN's_distance": {"ZBL": 4.3, "Kr–C": 2.0, "Molière": 7.2}, "of_the_methods_but_Hartree–Fock": {"spread_in_%_of_r²SCAN's_distance": 0.1, "against_ZBL": "all stop the atoms closer together"}}]}, "momentum_transfer_cross_section": {"about": "The classical scattering integral of 1 − cos θ over the impact area, at that energy in the centre-of-mass frame, by our own quadrature. A calculated curve counts only where it's positive, so the pair's attraction is left out. The nuclear stopping is the energy that the moving atom loses to one at rest, integrated over the impact area, and so is that area times half its loss in a head-on collision. It's for the elements' mean masses, and leaves out electronic stopping.", "values": [{"energy_eV": 100, "area_Å²": {"r²SCAN": 3.9, "LDA": 3.85, "PBE0": 3.9, "ωB97M-V": 3.91, "Hartree–Fock": 3.99, "MP2": 3.88, "CCSD(T)": 3.91, "ZBL": 4.3, "Kr–C": 3.97, "Molière": 4.47}, "formulas'_errors_in_%_of_r²SCAN's_area": {"ZBL": 10.4, "Kr–C": 1.9, "Molière": 14.8}, "nuclear_stopping": {"Al on Ta": {"energy_in_the_laboratory_eV": 115, "eV_Å²": {"r²SCAN": 101.0, "ZBL": 112.0}}, "Ta on Al": {"energy_in_the_laboratory_eV": 771, "eV_Å²": {"r²SCAN": 678.0, "ZBL": 748.0}}}}, {"energy_eV": 300, "area_Å²": {"r²SCAN": 2.34, "LDA": 2.32, "PBE0": 2.34, "ωB97M-V": 2.34, "Hartree–Fock": 2.36, "MP2": 2.33, "CCSD(T)": 2.34, "ZBL": 2.55, "Kr–C": 2.39, "Molière": 2.79}, "formulas'_errors_in_%_of_r²SCAN's_area": {"ZBL": 9.0, "Kr–C": 2.2, "Molière": 19.4}, "nuclear_stopping": {"Al on Ta": {"energy_in_the_laboratory_eV": 345, "eV_Å²": {"r²SCAN": 182.0, "ZBL": 199.0}}, "Ta on Al": {"energy_in_the_laboratory_eV": 2312, "eV_Å²": {"r²SCAN": 1220.0, "ZBL": 1330.0}}}}, {"energy_eV": 1000, "area_Å²": {"r²SCAN": 1.19, "LDA": 1.18, "PBE0": 1.19, "ωB97M-V": 1.19, "Hartree–Fock": 1.19, "ZBL": 1.32, "Kr–C": 1.25, "Molière": 1.48}, "formulas'_errors_in_%_of_r²SCAN's_area": {"ZBL": 11.0, "Kr–C": 4.9, "Molière": 24.5}, "nuclear_stopping": {"Al on Ta": {"energy_in_the_laboratory_eV": 1149, "eV_Å²": {"r²SCAN": 309.0, "ZBL": 343.0}}, "Ta on Al": {"energy_in_the_laboratory_eV": 7706, "eV_Å²": {"r²SCAN": 2070.0, "ZBL": 2300.0}}}}, {"energy_eV": 3000, "area_Å²": {"r²SCAN": 0.603, "LDA": 0.601, "PBE0": 0.602, "ωB97M-V": 0.603, "Hartree–Fock": 0.603, "ZBL": 0.658, "Kr–C": 0.627, "Molière": 0.719}, "formulas'_errors_in_%_of_r²SCAN's_area": {"ZBL": 9.1, "Kr–C": 4.0, "Molière": 19.3}, "nuclear_stopping": {"Al on Ta": {"energy_in_the_laboratory_eV": 3447, "eV_Å²": {"r²SCAN": 469.0, "ZBL": 512.0}}, "Ta on Al": {"energy_in_the_laboratory_eV": 23119, "eV_Å²": {"r²SCAN": 3150.0, "ZBL": 3430.0}}}}]}, "electronic_states": {"about": "In r²SCAN. The screening is the energy as a share of the bare nuclei's repulsion. The spin is the excess of electrons with one spin over those with the other, or 2S. Where S² is well over S(S + 1), the determinant mixes several spin states, and its spin needn't be the true ground state's. Other methods' spins are given where their lowest configuration's differs. A dipole is positive if the second atom's end is. The next configuration's energy is over the lowest's, and is given only where one that was run lies within 1 eV. It has to differ in its numbers of σ, π, δ or φ electrons, or of doubly filled orbitals.", "values": [{"distance_Å": 0.25, "screening": 0.164, "electrons": "32 σ, 34 π, 16 δ, 4 φ", "spin": 2, "S²": 2.04, "highest_filled_level_eV": -5.26, "dipole_D": 1.28, "starts_tried": 12}, {"distance_Å": 0.3, "screening": 0.125, "electrons": "32 σ, 34 π, 16 δ, 4 φ", "spin": 2, "S²": 2.04, "highest_filled_level_eV": -5.47, "dipole_D": -0.05, "starts_tried": 10}, {"distance_Å": 0.35, "screening": 0.0971, "electrons": "32 σ, 34 π, 16 δ, 4 φ", "spin": 2, "S²": 2.02, "highest_filled_level_eV": -5.26, "dipole_D": -0.6, "starts_tried": 10}, {"distance_Å": 0.4, "screening": 0.0771, "electrons": "32 σ, 34 π, 16 δ, 4 φ", "spin": 2, "S²": 2.02, "highest_filled_level_eV": -4.83, "dipole_D": -1.35, "next_configuration_eV": 0.53, "starts_tried": 11}, {"distance_Å": 0.45, "screening": 0.0619, "electrons": "31 σ, 35 π, 16 δ, 4 φ", "spin": 2, "S²": 2.0, "highest_filled_level_eV": -4.03, "dipole_D": 1.62, "next_configuration_eV": 0.23, "starts_tried": 17}, {"distance_Å": 0.5, "screening": 0.0499, "electrons": "32 σ, 34 π, 16 δ, 4 φ", "spin": 4, "S²": 6.0, "highest_filled_level_eV": -4.07, "dipole_D": 1.61, "next_configuration_eV": 0.26, "starts_tried": 17}, {"distance_Å": 0.6, "screening": 0.0326, "electrons": "32 σ, 34 π, 16 δ, 4 φ", "spin": 2, "S²": 2.14, "highest_filled_level_eV": -5.04, "dipole_D": 2.65, "starts_tried": 15}, {"distance_Å": 0.7, "screening": 0.0222, "electrons": "32 σ, 34 π, 16 δ, 4 φ", "spin": 2, "S²": 2.04, "highest_filled_level_eV": -4.6, "dipole_D": 3.54, "starts_tried": 16}, {"distance_Å": 0.8, "screening": 0.0159, "electrons": "32 σ, 34 π, 16 δ, 4 φ", "spin": 2, "S²": 2.02, "highest_filled_level_eV": -4.38, "dipole_D": 3.31, "starts_tried": 20}, {"distance_Å": 0.9, "screening": 0.0116, "electrons": "32 σ, 34 π, 16 δ, 4 φ", "spin": 2, "S²": 2.02, "highest_filled_level_eV": -3.77, "dipole_D": 2.28, "spin_in_other_methods": {"Hartree–Fock": 4}, "next_configuration_eV": 0.42, "starts_tried": 27}, {"distance_Å": 1.0, "screening": 0.00836, "electrons": "32 σ, 36 π, 14 δ, 4 φ", "spin": 2, "S²": 2.12, "highest_filled_level_eV": -3.69, "dipole_D": 2.15, "spin_in_other_methods": {"Hartree–Fock": 6}, "next_configuration_eV": 0.21, "starts_tried": 26}, {"distance_Å": 1.1, "screening": 0.00593, "electrons": "32 σ, 36 π, 14 δ, 4 φ", "spin": 2, "S²": 2.09, "highest_filled_level_eV": -3.91, "dipole_D": 1.95, "spin_in_other_methods": {"Hartree–Fock": 4}, "next_configuration_eV": 0.58, "starts_tried": 23}, {"distance_Å": 1.2, "screening": 0.00419, "electrons": "32 σ, 36 π, 14 δ, 4 φ", "spin": 2, "S²": 2.1, "highest_filled_level_eV": -3.49, "dipole_D": 2.0, "next_configuration_eV": 0.17, "starts_tried": 23}, {"distance_Å": 1.3, "screening": 0.00294, "electrons": "33 σ, 36 π, 13 δ, 4 φ", "spin": 2, "S²": 2.02, "highest_filled_level_eV": -4.05, "dipole_D": 2.38, "next_configuration_eV": 0.29, "starts_tried": 18}, {"distance_Å": 1.4, "screening": 0.00206, "electrons": "33 σ, 36 π, 13 δ, 4 φ", "spin": 2, "S²": 2.02, "highest_filled_level_eV": -4.15, "dipole_D": 2.47, "next_configuration_eV": 0.65, "starts_tried": 19}, {"distance_Å": 1.5, "screening": 0.00144, "electrons": "33 σ, 36 π, 13 δ, 4 φ", "spin": 2, "S²": 2.02, "highest_filled_level_eV": -4.25, "dipole_D": 2.39, "next_configuration_eV": 0.98, "starts_tried": 18}, {"distance_Å": 1.6, "screening": 0.000985, "electrons": "33 σ, 36 π, 13 δ, 4 φ", "spin": 2, "S²": 2.02, "highest_filled_level_eV": -4.21, "dipole_D": 2.12, "spin_in_other_methods": {"LDA": 0, "ωB97M-V": 0, "MP2": 0, "CCSD(T)": 0}, "next_configuration_eV": 0.68, "starts_tried": 17}, {"distance_Å": 1.8, "screening": 0.000392, "electrons": "33 σ, 36 π, 13 δ, 4 φ", "spin": 2, "S²": 2.04, "highest_filled_level_eV": -4.1, "dipole_D": 1.42, "spin_in_other_methods": {"LDA": 0, "PBE0": 0, "ωB97M-V": 0, "Hartree–Fock": 6, "MP2": 0, "CCSD(T)": 0}, "next_configuration_eV": 0.13, "starts_tried": 19}, {"distance_Å": 2.0, "screening": 1.03e-05, "electrons": "34 σ, 35 π, 13 δ, 4 φ", "spin": 4, "S²": 6.07, "highest_filled_level_eV": -4.07, "dipole_D": 1.71, "spin_in_other_methods": {"LDA": 0, "ωB97M-V": 0, "Hartree–Fock": 6, "MP2": 6, "CCSD(T)": 0}, "next_configuration_eV": 0.16, "starts_tried": 20}, {"distance_Å": 2.2, "screening": -0.000221, "electrons": "34 σ, 34 π, 14 δ, 4 φ", "spin": 6, "S²": 12.01, "highest_filled_level_eV": -3.49, "dipole_D": 1.33, "spin_in_other_methods": {"LDA": 4, "ωB97M-V": 4, "CCSD(T)": 4}, "next_configuration_eV": 0.12, "starts_tried": 23}, {"distance_Å": 2.4, "screening": -0.000349, "electrons": "34 σ, 34 π, 14 δ, 4 φ", "spin": 6, "S²": 12.01, "highest_filled_level_eV": -3.45, "dipole_D": 1.44, "spin_in_other_methods": {"LDA": 4, "PBE0": 4, "ωB97M-V": 4, "CCSD(T)": 4}, "next_configuration_eV": 0.01, "starts_tried": 20}]}, "convergence_with_the_basis": [{"distance_Å": 0.4, "r²SCAN_eV": {"double_zeta": 2664.0, "triple_zeta": 2633.4, "quadruple_zeta": 2629.4}, "triple_over_quadruple_in_%": 0.2}, {"distance_Å": 0.8, "r²SCAN_eV": {"double_zeta": 275.0, "triple_zeta": 270.8, "quadruple_zeta": 270.2}, "triple_over_quadruple_in_%": 0.2}, {"distance_Å": 1.3, "r²SCAN_eV": {"double_zeta": 31.24, "triple_zeta": 30.95, "quadruple_zeta": 30.83}, "triple_over_quadruple_in_%": 0.4}, {"distance_Å": 1.8, "r²SCAN_eV": {"double_zeta": 3.048, "triple_zeta": 2.979, "quadruple_zeta": 2.966}, "triple_over_quadruple_in_%": 0.4}], "against_VASP": {"about": "How close VASP's PAW files can come. These are other runs than those above: r²SCAN without spin and with Fermi smearing of 0.3 eV, for the pair and its atoms, so that both codes treat spin and occupations alike. The values are free energies. VASP had its PBE-made files, a cubic box of 11 Å and the stated cutoff. Its error is against PySCF with all electrons, and includes those of its frozen cores, its overlapping spheres, its cutoff and its box, and that of PySCF's basis. The box's reached 3.5% in tests with Cs, at 3 eV. VASP's error is given as a percentage only where the all-electron repulsion is over 3 eV. A null is a run that didn't converge or finish, as VASP's may not where its spheres overlap far.", "values": [{"distance_Å": 0.9, "all_electrons_eV": 175.0, "VASP_eV": {"Al and Ta at 400 eV": 44.31, "Al and Ta_pv at 400 eV": 69.75, "Al_sv_GW and Ta_sv_GW at 900 eV": null}, "error_in_%": {"Al and Ta at 400 eV": -74.7, "Al and Ta_pv at 400 eV": -60.1}}, {"distance_Å": 1.0, "all_electrons_eV": 113.6, "VASP_eV": {"Al and Ta at 400 eV": 35.82, "Al and Ta_pv at 400 eV": 54.29, "Al_sv_GW and Ta_sv_GW at 900 eV": 117.1}, "error_in_%": {"Al and Ta at 400 eV": -68.5, "Al and Ta_pv at 400 eV": -52.2, "Al_sv_GW and Ta_sv_GW at 900 eV": 3.0}}, {"distance_Å": 1.1, "all_electrons_eV": 73.18, "VASP_eV": {"Al and Ta at 400 eV": 28.92, "Al and Ta_pv at 400 eV": 42.46, "Al_sv_GW and Ta_sv_GW at 900 eV": 74.75}, "error_in_%": {"Al and Ta at 400 eV": -60.5, "Al and Ta_pv at 400 eV": -42.0, "Al_sv_GW and Ta_sv_GW at 900 eV": 2.2}}, {"distance_Å": 1.2, "all_electrons_eV": 47.05, "VASP_eV": {"Al and Ta at 400 eV": 22.92, "Al and Ta_pv at 400 eV": 32.51, "Al_sv_GW and Ta_sv_GW at 900 eV": 47.64}, "error_in_%": {"Al and Ta at 400 eV": -51.3, "Al and Ta_pv at 400 eV": -30.9, "Al_sv_GW and Ta_sv_GW at 900 eV": 1.3}}, {"distance_Å": 1.3, "all_electrons_eV": 30.37, "VASP_eV": {"Al and Ta at 400 eV": 17.69, "Al and Ta_pv at 400 eV": 24.1, "Al_sv_GW and Ta_sv_GW at 900 eV": 30.68}, "error_in_%": {"Al and Ta at 400 eV": -41.7, "Al and Ta_pv at 400 eV": -20.6, "Al_sv_GW and Ta_sv_GW at 900 eV": 1.0}}, {"distance_Å": 1.4, "all_electrons_eV": 19.67, "VASP_eV": {"Al and Ta at 400 eV": 13.22, "Al and Ta_pv at 400 eV": 17.25, "Al_sv_GW and Ta_sv_GW at 900 eV": 19.9}, "error_in_%": {"Al and Ta at 400 eV": -32.8, "Al and Ta_pv at 400 eV": -12.3, "Al_sv_GW and Ta_sv_GW at 900 eV": 1.2}}, {"distance_Å": 1.5, "all_electrons_eV": 12.67, "VASP_eV": {"Al and Ta at 400 eV": 9.453, "Al and Ta_pv at 400 eV": 11.83, "Al_sv_GW and Ta_sv_GW at 900 eV": 12.83}, "error_in_%": {"Al and Ta at 400 eV": -25.4, "Al and Ta_pv at 400 eV": -6.6, "Al_sv_GW and Ta_sv_GW at 900 eV": 1.3}}, {"distance_Å": 1.6, "all_electrons_eV": 7.917, "VASP_eV": {"Al and Ta at 400 eV": 6.335, "Al and Ta_pv at 400 eV": 7.659, "Al_sv_GW and Ta_sv_GW at 900 eV": 8.01}, "error_in_%": {"Al and Ta at 400 eV": -20.0, "Al and Ta_pv at 400 eV": -3.3, "Al_sv_GW and Ta_sv_GW at 900 eV": 1.2}}, {"distance_Å": 1.8, "all_electrons_eV": 2.285, "VASP_eV": {"Al and Ta at 400 eV": 1.906, "Al and Ta_pv at 400 eV": 2.273, "Al_sv_GW and Ta_sv_GW at 900 eV": 2.302}}, {"distance_Å": 2.0, "all_electrons_eV": -0.46, "VASP_eV": {"Al and Ta at 400 eV": -0.545, "Al and Ta_pv at 400 eV": -0.447, "Al_sv_GW and Ta_sv_GW at 900 eV": -0.455}}, {"distance_Å": 2.2, "all_electrons_eV": -1.704, "VASP_eV": {"Al and Ta at 400 eV": -1.711, "Al and Ta_pv at 400 eV": -1.681, "Al_sv_GW and Ta_sv_GW at 900 eV": -1.692}}]}, "notes_on_the_results": {"doubts": ["At 2 Å a coupled-cluster amplitude is over 0.25, so one determinant describes the pair poorly, and MP2 and CCSD(T) are less sure there."]}, "run_times": ["a free atom's levels in PySCF, in r²SCAN and then Hartree–Fock, to choose its frozen core, 2 runs (1 atoms): 2 to 37 s each on 16 vCPUs (AMD EPYC).", "all-electron runs of a free atom in PySCF: a search of its configurations in r²SCAN, and then LDA, PBE0, ωB97M-V, Hartree–Fock, MP2 and CCSD(T), 2 runs (1 atoms): 12 to 904 s each on 16 vCPUs (AMD EPYC).", "all-electron runs of the pair at each distance in PySCF: a search of its configurations in r²SCAN, and then LDA, PBE0, ωB97M-V, Hartree–Fock, MP2 and CCSD(T) (2 atoms): 6,729 s on 32 vCPUs (AMD EPYC).", "a search of the pair's configurations, in all-electron Hartree–Fock in PySCF (2 atoms): 6,335 s on 16 vCPUs (AMD EPYC).", "all-electron runs of a free atom in PySCF, from each high-spin filling of its s and d orbitals: r²SCAN, LDA, PBE0, ωB97M-V, Hartree–Fock, MP2 and CCSD(T) (1 atoms): 294 s on 16 vCPUs (AMD EPYC).", "all-electron r²SCAN single points without spin in PySCF, of the pair and its atoms (2 atoms): 162 s on 16 vCPUs (AMD EPYC)."]}